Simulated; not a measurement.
{"formula": "NH4In(C2O4)2·2H2O", "space_group": "P6_222", "property": "infrared spectrum", "method": {"name": "r²SCAN+rVV10, from the harmonic vibrations at Γ and the Born charges, with the response to a field in r²SCAN", "program": "dft", "known_error": "In our tests of r²SCAN on 200 measured infrared and Raman lines of 41 crystals, half of the frequencies were within 1.6% and nine in ten within 7%, soft ones worst, but no intensity was compared with a measurement."}, "notes": ["By symmetry, the optical modes are 15A1 + 35E2, seen in Raman spectra alone; 19A2, seen in infrared spectra alone; 36E1, seen in both Raman and infrared spectra; and 19B1 + 18B2, seen in neither.", "Only a few kinds of bond are examined in naming a mode's motion, so it may also stretch others.", "The lines are at their harmonic, transverse frequencies. Stability away from Γ wasn't calculated. Intensities are areas, averaged over directions and for a mole of the formula as it's written. A relative one has the largest as 100, and is null where symmetry forbids the line. Brackets give the direction of the field that is absorbed. Only the main shares of the kinetic energy are given.", "Harmonic stretches of bonds to H lie several per cent above the real ones.", "The remaining notes are on the crystal's structure and ground state.", "The gap in r²SCAN+rVV10 is typically 20 to 30% too narrow, by our tests."], "caution": "Some of these results are doubtful; see the notes after them.", "structure": {"cell": {"a": 8.958, "c": 11.408}, "sites": [["N", "3a", 0, 0, 0], ["H", "12k", 0.026, 0.1038, 0.281], ["H", "12k", 0.0997, 0.3585, 0.1787], ["In", "3c", 0.5, 0, 0], ["C", "6j", 0.2103, 0.4206, 0.5], ["C", "6j", 0.3099, 0.6198, 0.5], ["O", "6h", 0.2445, 0, 0.5], ["O", "12k", 0.0772, 0.3454, 0.5614], ["O", "12k", 0.2435, 0.5516, 0.7769]], "relaxed_in": "r²SCAN+rVV10", "starting_structure": "a calculated one from the Materials Project"}, "values": {"infrared_active_lines": 55, "strongest_line_cm-1": 1643, "its_intensity_km_per_mol": 3459, "total_intensity_km_per_mol": 16264, "highest_polar_longitudinal_frequency_cm-1": 3640, "lines": [{"frequency_cm-1": 34, "symmetry": "A2 (∥ c)", "relative_intensity": 0, "raman_active": false, "kinetic_energy": "O 79%", "motion": "turns C₂O₄ groups"}, {"frequency_cm-1": 34, "symmetry": "B1", "relative_intensity": null, "raman_active": false, "kinetic_energy": "O 60%, C 19%, In 17%", "motion": "shifts C₂O₄ groups"}, {"frequency_cm-1": 48, "symmetry": "A2 (∥ c)", "relative_intensity": 0, "raman_active": false, "kinetic_energy": "O 59%, N 22%"}, {"frequency_cm-1": 54, "symmetry": "B2", "relative_intensity": null, "raman_active": false, "kinetic_energy": "N 41%, O 38%, H 21%"}, {"frequency_cm-1": 60, "symmetry": "E1 (⊥ c)", "relative_intensity": 0, "raman_active": true, "kinetic_energy": "O 54%, N 26%"}, {"frequency_cm-1": 75, "symmetry": "E1 (⊥ c)", "relative_intensity": 0, "raman_active": true, "kinetic_energy": "O 56%, In 16%, C 16%"}, {"frequency_cm-1": 75, "symmetry": "E2", "relative_intensity": null, "raman_active": true, "kinetic_energy": "O 84%", "motion": "turns C₂O₄ groups"}, {"frequency_cm-1": 99, "symmetry": "A2 (∥ c)", "relative_intensity": 3, "raman_active": false, "kinetic_energy": "H 44%, O 34%, N 21%"}, {"frequency_cm-1": 101, "symmetry": "E1 (⊥ c)", "relative_intensity": 0, "raman_active": true, "kinetic_energy": "O 73%"}, {"frequency_cm-1": 103, "symmetry": "E2", "relative_intensity": null, "raman_active": true, "kinetic_energy": "O 68%, N 17%"}, {"frequency_cm-1": 105, "symmetry": "E2", "relative_intensity": null, "raman_active": true, "kinetic_energy": "O 69%, C 18%"}, {"frequency_cm-1": 107, "symmetry": "B1", "relative_intensity": null, "raman_active": false, "kinetic_energy": "In 50%, O 39%"}, {"frequency_cm-1": 109, "symmetry": "B2", "relative_intensity": null, "raman_active": false, "kinetic_energy": "O 69%, C 23%", "motion": "shifts C₂O₄ groups"}, {"frequency_cm-1": 113, "symmetry": "E1 (⊥ c)", "relative_intensity": 1, "raman_active": true, "kinetic_energy": "O 77%"}, {"frequency_cm-1": 127, "symmetry": "A1", "relative_intensity": null, "raman_active": true, "kinetic_energy": "O 74%, C 26%", "motion": "shifts C₂O₄ groups"}, {"frequency_cm-1": 133, "symmetry": "E2", "relative_intensity": null, "raman_active": true, "kinetic_energy": "O 54%, In 33%"}, {"frequency_cm-1": 135, "symmetry": "B1", "relative_intensity": null, "raman_active": false, "kinetic_energy": "O 48%, N 33%"}, {"frequency_cm-1": 138, "symmetry": "A2 (∥ c)", "relative_intensity": 4, "raman_active": false, "kinetic_energy": "O 52%, In 33%"}, {"frequency_cm-1": 141, "symmetry": "E1 (⊥ c)", "relative_intensity": 2, "raman_active": true, "kinetic_energy": "O 56%, In 31%"}, {"frequency_cm-1": 145, "symmetry": "B2", "relative_intensity": null, "raman_active": false, "kinetic_energy": "O 52%, In 45%"}, {"frequency_cm-1": 146, "symmetry": "E2", "relative_intensity": null, "raman_active": true, "kinetic_energy": "O 77%", "motion": "bends C₂O₄ groups"}, {"frequency_cm-1": 150, "symmetry": "B1", "relative_intensity": null, "raman_active": false, "kinetic_energy": "O 79%", "motion": "turns C₂O₄ groups"}, {"frequency_cm-1": 157, "symmetry": "B2", "relative_intensity": null, "raman_active": false, "kinetic_energy": "O 56%, N 22%, H 17%"}, {"frequency_cm-1": 159, "symmetry": "E2", "relative_intensity": null, "raman_active": true, "kinetic_energy": "O 78%", "motion": "shifts H₂O groups"}, {"frequency_cm-1": 174, "symmetry": "A1", "relative_intensity": null, "raman_active": true, "kinetic_energy": "O 96%", "motion": "bends C₂O₄ groups"}, {"frequency_cm-1": 177, "symmetry": "E1 (⊥ c)", "relative_intensity": 0, "raman_active": true, "kinetic_energy": "O 64%, In 26%"}, {"frequency_cm-1": 185, "symmetry": "E1 (⊥ c)", "relative_intensity": 5, "raman_active": true, "kinetic_energy": "O 80%"}, {"frequency_cm-1": 185, "symmetry": "B1", "relative_intensity": null, "raman_active": false, "kinetic_energy": "O 81%, C 16%"}, {"frequency_cm-1": 185, "symmetry": "A2 (∥ c)", "relative_intensity": 0, "raman_active": false, "kinetic_energy": "O 79%", "motion": "shifts H₂O groups"}, {"frequency_cm-1": 188, "symmetry": "E2", "relative_intensity": null, "raman_active": true, "kinetic_energy": "O 82%", "motion": "shifts H₂O groups"}, {"frequency_cm-1": 193, "symmetry": "B2", "relative_intensity": null, "raman_active": false, "kinetic_energy": "O 80%"}, {"frequency_cm-1": 199, "symmetry": "E2", "relative_intensity": null, "raman_active": true, "kinetic_energy": "O 80%, C 16%"}, {"frequency_cm-1": 202, "symmetry": "E1 (⊥ c)", "relative_intensity": 0, "raman_active": true, "kinetic_energy": "N 53%, O 27%, H 19%", "motion": "shifts NH₄ groups"}, {"frequency_cm-1": 204, "symmetry": "B2", "relative_intensity": null, "raman_active": false, "kinetic_energy": "O 65%, In 33%"}, {"frequency_cm-1": 208, "symmetry": "E1 (⊥ c)", "relative_intensity": 1, "raman_active": true, "kinetic_energy": "O 71%, In 21%"}, {"frequency_cm-1": 211, "symmetry": "A1", "relative_intensity": null, "raman_active": true, "kinetic_energy": "O 89%", "motion": "shifts H₂O groups"}, {"frequency_cm-1": 213, "symmetry": "A2 (∥ c)", "relative_intensity": 0, "raman_active": false, "kinetic_energy": "O 83%", "motion": "turns C₂O₄ groups"}, {"frequency_cm-1": 213, "symmetry": "E2", "relative_intensity": null, "raman_active": true, "kinetic_energy": "O 55%, In 22%"}, {"frequency_cm-1": 223, "symmetry": "E1 (⊥ c)", "relative_intensity": 3, "raman_active": true, "kinetic_energy": "O 60%, In 24%", "motion": "stretches In–O"}, {"frequency_cm-1": 223, "symmetry": "E2", "relative_intensity": null, "raman_active": true, "kinetic_energy": "O 55%, H 24%"}, {"frequency_cm-1": 239, "symmetry": "E1 (⊥ c)", "relative_intensity": 2, "raman_active": true, "kinetic_energy": "O 79%"}, {"frequency_cm-1": 249, "symmetry": "B1", "relative_intensity": null, "raman_active": false, "kinetic_energy": "O 44%, N 40%, H 15%"}, {"frequency_cm-1": 253, "symmetry": "E1 (⊥ c)", "relative_intensity": 3, "raman_active": true, "kinetic_energy": "O 47%, N 32%, H 20%"}, {"frequency_cm-1": 254, "symmetry": "E2", "relative_intensity": null, "raman_active": true, "kinetic_energy": "O 73%, H 16%", "motion": "turns C₂O₄ groups"}, {"frequency_cm-1": 270, "symmetry": "B2", "relative_intensity": null, "raman_active": false, "kinetic_energy": "O 87%"}, {"frequency_cm-1": 272, "symmetry": "A1", "relative_intensity": null, "raman_active": true, "kinetic_energy": "O 98%", "motion": "turns C₂O₄ groups"}, {"frequency_cm-1": 300, "symmetry": "A2 (∥ c)", "relative_intensity": 4, "raman_active": false, "kinetic_energy": "O 61%, C 20%, In 17%", "motion": "shifts C₂O₄ groups"}, {"frequency_cm-1": 301, "symmetry": "E1 (⊥ c)", "relative_intensity": 4, "raman_active": true, "kinetic_energy": "O 72%, In 16%", "motion": "turns C₂O₄ groups"}, {"frequency_cm-1": 310, "symmetry": "A2 (∥ c)", "relative_intensity": 0, "raman_active": false, "kinetic_energy": "H 68%, N 17%", "motion": "turns NH₄ groups"}, {"frequency_cm-1": 316, "symmetry": "E2", "relative_intensity": null, "raman_active": true, "kinetic_energy": "H 52%, N 25%, O 21%"}, {"frequency_cm-1": 327, "symmetry": "E2", "relative_intensity": null, "raman_active": true, "kinetic_energy": "O 64%, C 22%", "motion": "shifts C₂O₄ groups"}, {"frequency_cm-1": 351, "symmetry": "B1", "relative_intensity": null, "raman_active": false, "kinetic_energy": "O 69%, In 19%", "motion": "stretches In–O"}, {"frequency_cm-1": 352, "symmetry": "B2", "relative_intensity": null, "raman_active": false, "kinetic_energy": "H 89%", "motion": "turns NH₄ groups"}, {"frequency_cm-1": 385, "symmetry": "E1 (⊥ c)", "relative_intensity": 0, "raman_active": true, "kinetic_energy": "H 91%", "motion": "turns NH₄ groups"}, {"frequency_cm-1": 428, "symmetry": "E1 (⊥ c)", "relative_intensity": 2, "raman_active": true, "kinetic_energy": "O 94%", "motion": "bends C₂O₄ groups"}, {"frequency_cm-1": 431, "symmetry": "B1", "relative_intensity": null, "raman_active": false, "kinetic_energy": "O 92%", "motion": "bends C₂O₄ groups"}, {"frequency_cm-1": 434, "symmetry": "A2 (∥ c)", "relative_intensity": 1, "raman_active": false, "kinetic_energy": "O 95%", "motion": "bends C₂O₄ groups"}, {"frequency_cm-1": 442, "symmetry": "E2", "relative_intensity": null, "raman_active": true, "kinetic_energy": "O 95%", "motion": "bends C₂O₄ groups"}, {"frequency_cm-1": 454, "symmetry": "E1 (⊥ c)", "relative_intensity": 0, "raman_active": true, "kinetic_energy": "H 97%", "motion": "turns NH₄ groups"}, {"frequency_cm-1": 463, "symmetry": "B1", "relative_intensity": null, "raman_active": false, "kinetic_energy": "C 61%, O 26%", "motion": "bends C₂O₄ groups"}, {"frequency_cm-1": 468, "symmetry": "A2 (∥ c)", "relative_intensity": 2, "raman_active": false, "kinetic_energy": "C 66%, O 32%", "motion": "bends C₂O₄ groups"}, {"frequency_cm-1": 470, "symmetry": "E1 (⊥ c)", "relative_intensity": 0, "raman_active": true, "kinetic_energy": "C 65%, O 32%", "motion": "bends C₂O₄ groups"}, {"frequency_cm-1": 471, "symmetry": "E2", "relative_intensity": null, "raman_active": true, "kinetic_energy": "C 60%, O 34%", "motion": "bends C₂O₄ groups"}, {"frequency_cm-1": 478, "symmetry": "B1", "relative_intensity": null, "raman_active": false, "kinetic_energy": "H 86%", "motion": "turns NH₄ groups"}, {"frequency_cm-1": 520, "symmetry": "E1 (⊥ c)", "relative_intensity": 0, "raman_active": true, "kinetic_energy": "O 82%", "motion": "bends C₂O₄ groups"}, {"frequency_cm-1": 520, "symmetry": "B2", "relative_intensity": null, "raman_active": false, "kinetic_energy": "O 80%", "motion": "bends C₂O₄ groups"}, {"frequency_cm-1": 530, "symmetry": "E2", "relative_intensity": null, "raman_active": true, "kinetic_energy": "O 89%", "motion": "bends C₂O₄ groups"}, {"frequency_cm-1": 535, "symmetry": "A1", "relative_intensity": null, "raman_active": true, "kinetic_energy": "O 90%", "motion": "bends C₂O₄ groups"}, {"frequency_cm-1": 557, "symmetry": "E2", "relative_intensity": null, "raman_active": true, "kinetic_energy": "H 90%", "motion": "turns H₂O groups"}, {"frequency_cm-1": 557, "symmetry": "A2 (∥ c)", "relative_intensity": 2, "raman_active": false, "kinetic_energy": "H 90%", "motion": "turns H₂O groups"}, {"frequency_cm-1": 563, "symmetry": "B2", "relative_intensity": null, "raman_active": false, "kinetic_energy": "H 84%", "motion": "turns H₂O groups"}, {"frequency_cm-1": 569, "symmetry": "E1 (⊥ c)", "relative_intensity": 8, "raman_active": true, "kinetic_energy": "H 86%", "motion": "turns H₂O groups"}, {"frequency_cm-1": 604, "symmetry": "A2 (∥ c)", "relative_intensity": 0, "raman_active": false, "kinetic_energy": "O 81%, C 19%", "motion": "bends C₂O₄ groups"}, {"frequency_cm-1": 611, "symmetry": "E2", "relative_intensity": null, "raman_active": true, "kinetic_energy": "O 80%, C 19%", "motion": "bends C₂O₄ groups"}, {"frequency_cm-1": 619, "symmetry": "E1 (⊥ c)", "relative_intensity": 0, "raman_active": true, "kinetic_energy": "O 79%, C 20%", "motion": "bends C₂O₄ groups"}, {"frequency_cm-1": 627, "symmetry": "B1", "relative_intensity": null, "raman_active": false, "kinetic_energy": "O 79%, C 21%", "motion": "bends C₂O₄ groups"}, {"frequency_cm-1": 635, "symmetry": "E1 (⊥ c)", "relative_intensity": 0, "raman_active": true, "kinetic_energy": "H 91%", "motion": "turns H₂O groups"}, {"frequency_cm-1": 641, "symmetry": "A2 (∥ c)", "relative_intensity": 12, "raman_active": false, "kinetic_energy": "H 94%", "motion": "turns H₂O groups"}, {"frequency_cm-1": 647, "symmetry": "B2", "relative_intensity": null, "raman_active": false, "kinetic_energy": "H 91%", "motion": "turns H₂O groups"}, {"frequency_cm-1": 665, "symmetry": "E2", "relative_intensity": null, "raman_active": true, "kinetic_energy": "H 90%", "motion": "turns H₂O groups"}, {"frequency_cm-1": 687, "symmetry": "A1", "relative_intensity": null, "raman_active": true, "kinetic_energy": "H 96%", "motion": "turns H₂O groups"}, {"frequency_cm-1": 689, "symmetry": "B1", "relative_intensity": null, "raman_active": false, "kinetic_energy": "H 98%", "motion": "turns H₂O groups"}, {"frequency_cm-1": 691, "symmetry": "E2", "relative_intensity": null, "raman_active": true, "kinetic_energy": "H 96%", "motion": "turns H₂O groups"}, {"frequency_cm-1": 702, "symmetry": "E1 (⊥ c)", "relative_intensity": 0, "raman_active": true, "kinetic_energy": "H 98%", "motion": "turns H₂O groups"}, {"frequency_cm-1": 805, "symmetry": "E2", "relative_intensity": null, "raman_active": true, "kinetic_energy": "O 74%, C 24%", "motion": "bends C₂O₄ groups"}, {"frequency_cm-1": 809, "symmetry": "A1", "relative_intensity": null, "raman_active": true, "kinetic_energy": "O 73%, C 24%", "motion": "bends C₂O₄ groups"}, {"frequency_cm-1": 812, "symmetry": "E1 (⊥ c)", "relative_intensity": 9, "raman_active": true, "kinetic_energy": "O 74%, C 25%", "motion": "bends C₂O₄ groups"}, {"frequency_cm-1": 813, "symmetry": "B2", "relative_intensity": null, "raman_active": false, "kinetic_energy": "O 73%, C 24%", "motion": "bends C₂O₄ groups"}, {"frequency_cm-1": 850, "symmetry": "A2 (∥ c)", "relative_intensity": 0, "raman_active": false, "kinetic_energy": "C 89%", "motion": "bends C₂O₄ groups"}, {"frequency_cm-1": 851, "symmetry": "E2", "relative_intensity": null, "raman_active": true, "kinetic_energy": "C 89%", "motion": "bends C₂O₄ groups"}, {"frequency_cm-1": 851, "symmetry": "B1", "relative_intensity": null, "raman_active": false, "kinetic_energy": "C 88%", "motion": "bends C₂O₄ groups"}, {"frequency_cm-1": 853, "symmetry": "E1 (⊥ c)", "relative_intensity": 0, "raman_active": true, "kinetic_energy": "C 88%", "motion": "bends C₂O₄ groups"}, {"frequency_cm-1": 921, "symmetry": "B2", "relative_intensity": null, "raman_active": false, "kinetic_energy": "O 74%, C 26%", "motion": "stretches C–C"}, {"frequency_cm-1": 924, "symmetry": "E1 (⊥ c)", "relative_intensity": 0, "raman_active": true, "kinetic_energy": "O 73%, C 26%", "motion": "stretches C–C"}, {"frequency_cm-1": 926, "symmetry": "E2", "relative_intensity": null, "raman_active": true, "kinetic_energy": "O 73%, C 26%", "motion": "stretches C–C"}, {"frequency_cm-1": 930, "symmetry": "A1", "relative_intensity": null, "raman_active": true, "kinetic_energy": "O 73%, C 27%", "motion": "stretches C–C"}, {"frequency_cm-1": 1358, "symmetry": "E2", "relative_intensity": null, "raman_active": true, "kinetic_energy": "O 56%, C 44%", "motion": "stretches C–O symmetrically"}, {"frequency_cm-1": 1361, "symmetry": "A1", "relative_intensity": null, "raman_active": true, "kinetic_energy": "O 56%, C 44%", "motion": "stretches C–O symmetrically"}, {"frequency_cm-1": 1367, "symmetry": "B2", "relative_intensity": null, "raman_active": false, "kinetic_energy": "O 56%, C 44%", "motion": "stretches C–O symmetrically"}, {"frequency_cm-1": 1374, "symmetry": "E1 (⊥ c)", "relative_intensity": 21, "raman_active": true, "kinetic_energy": "O 54%, C 42%", "motion": "stretches C–O symmetrically"}, {"frequency_cm-1": 1424, "symmetry": "E1 (⊥ c)", "relative_intensity": 0, "raman_active": true, "kinetic_energy": "H 86%", "motion": "bends NH₄ groups"}, {"frequency_cm-1": 1428, "symmetry": "B1", "relative_intensity": null, "raman_active": false, "kinetic_energy": "H 87%", "motion": "bends NH₄ groups"}, {"frequency_cm-1": 1479, "symmetry": "B2", "relative_intensity": null, "raman_active": false, "kinetic_energy": "C 63%, O 37%", "motion": "stretches C–O symmetrically"}, {"frequency_cm-1": 1481, "symmetry": "E1 (⊥ c)", "relative_intensity": 1, "raman_active": true, "kinetic_energy": "C 62%, O 37%", "motion": "stretches C–O symmetrically"}, {"frequency_cm-1": 1483, "symmetry": "E2", "relative_intensity": null, "raman_active": true, "kinetic_energy": "C 63%, O 37%", "motion": "stretches C–O symmetrically"}, {"frequency_cm-1": 1487, "symmetry": "A1", "relative_intensity": null, "raman_active": true, "kinetic_energy": "C 62%, O 38%", "motion": "stretches C–O symmetrically"}, {"frequency_cm-1": 1493, "symmetry": "E1 (⊥ c)", "relative_intensity": 12, "raman_active": true, "kinetic_energy": "H 85%", "motion": "bends NH₄ groups"}, {"frequency_cm-1": 1498, "symmetry": "A2 (∥ c)", "relative_intensity": 7, "raman_active": false, "kinetic_energy": "H 86%", "motion": "bends NH₄ groups"}, {"frequency_cm-1": 1502, "symmetry": "B2", "relative_intensity": null, "raman_active": false, "kinetic_energy": "H 86%", "motion": "bends NH₄ groups"}, {"frequency_cm-1": 1526, "symmetry": "E2", "relative_intensity": null, "raman_active": true, "kinetic_energy": "H 87%", "motion": "bends NH₄ groups"}, {"frequency_cm-1": 1609, "symmetry": "B1", "relative_intensity": null, "raman_active": false, "kinetic_energy": "H 49%, C 35%, O 16%"}, {"frequency_cm-1": 1611, "symmetry": "E1 (⊥ c)", "relative_intensity": 0, "raman_active": true, "kinetic_energy": "H 83%", "motion": "bends H₂O groups"}, {"frequency_cm-1": 1620, "symmetry": "B1", "relative_intensity": null, "raman_active": false, "kinetic_energy": "C 42%, H 37%, O 21%", "motion": "stretches C–O antisymmetrically"}, {"frequency_cm-1": 1628, "symmetry": "A1", "relative_intensity": null, "raman_active": true, "kinetic_energy": "H 94%", "motion": "bends H₂O groups"}, {"frequency_cm-1": 1633, "symmetry": "A2 (∥ c)", "relative_intensity": 12, "raman_active": false, "kinetic_energy": "C 75%, O 25%", "motion": "stretches C–O antisymmetrically"}, {"frequency_cm-1": 1637, "symmetry": "E2", "relative_intensity": null, "raman_active": true, "kinetic_energy": "H 62%, C 27%"}, {"frequency_cm-1": 1643, "symmetry": "E1 (⊥ c)", "relative_intensity": 100, "raman_active": true, "kinetic_energy": "C 70%, O 29%", "motion": "stretches C–O antisymmetrically"}, {"frequency_cm-1": 1644, "symmetry": "E2", "relative_intensity": null, "raman_active": true, "kinetic_energy": "C 44%, H 40%, O 16%", "motion": "stretches C–O antisymmetrically"}, {"frequency_cm-1": 1656, "symmetry": "A2 (∥ c)", "relative_intensity": 45, "raman_active": false, "kinetic_energy": "C 72%, O 28%", "motion": "stretches C–O antisymmetrically"}, {"frequency_cm-1": 1682, "symmetry": "E2", "relative_intensity": null, "raman_active": true, "kinetic_energy": "H 64%, C 25%", "motion": "bends NH₄ groups"}, {"frequency_cm-1": 1685, "symmetry": "E1 (⊥ c)", "relative_intensity": 4, "raman_active": true, "kinetic_energy": "C 67%, O 23%", "motion": "stretches C–O antisymmetrically"}, {"frequency_cm-1": 1706, "symmetry": "B1", "relative_intensity": null, "raman_active": false, "kinetic_energy": "C 67%, O 24%", "motion": "stretches C–O antisymmetrically"}, {"frequency_cm-1": 1711, "symmetry": "A1", "relative_intensity": null, "raman_active": true, "kinetic_energy": "H 99%", "motion": "bends NH₄ groups"}, {"frequency_cm-1": 1747, "symmetry": "E2", "relative_intensity": null, "raman_active": true, "kinetic_energy": "C 47%, H 31%, O 22%", "motion": "stretches C–O antisymmetrically"}, {"frequency_cm-1": 1765, "symmetry": "E2", "relative_intensity": null, "raman_active": true, "kinetic_energy": "H 97%", "motion": "bends NH₄ groups"}, {"frequency_cm-1": 1798, "symmetry": "A1", "relative_intensity": null, "raman_active": true, "kinetic_energy": "H 100%", "motion": "bends NH₄ groups"}, {"frequency_cm-1": 3250, "symmetry": "E2", "relative_intensity": null, "raman_active": true, "kinetic_energy": "H 100%", "motion": "stretches N–H symmetrically"}, {"frequency_cm-1": 3260, "symmetry": "A1", "relative_intensity": null, "raman_active": true, "kinetic_energy": "H 100%", "motion": "stretches N–H symmetrically"}, {"frequency_cm-1": 3284, "symmetry": "E1 (⊥ c)", "relative_intensity": 4, "raman_active": true, "kinetic_energy": "H 91%", "motion": "stretches N–H antisymmetrically"}, {"frequency_cm-1": 3289, "symmetry": "A2 (∥ c)", "relative_intensity": 33, "raman_active": false, "kinetic_energy": "H 91%", "motion": "stretches N–H antisymmetrically"}, {"frequency_cm-1": 3294, "symmetry": "B2", "relative_intensity": null, "raman_active": false, "kinetic_energy": "H 91%", "motion": "stretches N–H antisymmetrically"}, {"frequency_cm-1": 3311, "symmetry": "B1", "relative_intensity": null, "raman_active": false, "kinetic_energy": "H 92%", "motion": "stretches N–H antisymmetrically"}, {"frequency_cm-1": 3319, "symmetry": "E2", "relative_intensity": null, "raman_active": true, "kinetic_energy": "H 92%", "motion": "stretches N–H antisymmetrically"}, {"frequency_cm-1": 3323, "symmetry": "E1 (⊥ c)", "relative_intensity": 59, "raman_active": true, "kinetic_energy": "H 92%", "motion": "stretches N–H antisymmetrically"}, {"frequency_cm-1": 3556, "symmetry": "B1", "relative_intensity": null, "raman_active": false, "kinetic_energy": "H 96%", "motion": "stretches O–H symmetrically"}, {"frequency_cm-1": 3559, "symmetry": "E1 (⊥ c)", "relative_intensity": 16, "raman_active": true, "kinetic_energy": "H 96%", "motion": "stretches O–H symmetrically"}, {"frequency_cm-1": 3563, "symmetry": "E2", "relative_intensity": null, "raman_active": true, "kinetic_energy": "H 96%", "motion": "stretches O–H symmetrically"}, {"frequency_cm-1": 3567, "symmetry": "A1", "relative_intensity": null, "raman_active": true, "kinetic_energy": "H 96%", "motion": "stretches O–H symmetrically"}, {"frequency_cm-1": 3610, "symmetry": "A2 (∥ c)", "relative_intensity": 1, "raman_active": false, "kinetic_energy": "H 92%", "motion": "stretches O–H antisymmetrically"}, {"frequency_cm-1": 3610, "symmetry": "E2", "relative_intensity": null, "raman_active": true, "kinetic_energy": "H 92%", "motion": "stretches O–H antisymmetrically"}, {"frequency_cm-1": 3623, "symmetry": "E1 (⊥ c)", "relative_intensity": 82, "raman_active": true, "kinetic_energy": "H 92%", "motion": "stretches O–H antisymmetrically"}, {"frequency_cm-1": 3629, "symmetry": "B2", "relative_intensity": null, "raman_active": false, "kinetic_energy": "H 92%", "motion": "stretches O–H antisymmetrically"}]}, "ground_state": {"method": "r²SCAN+rVV10", "program": "dft", "energy_above_hull_meV_per_atom": 42, "magnetic_order": "none"}, "notes_on_the_results": {"notes": ["The second strongest line, at 3623 cm⁻¹, is 82% as strong as the strongest, so a small error could make them change places.", "The Born charges, as means over directions and each element's atoms, are −0.68 for N, 0.51 for H, 3.59 for In, 1.47 for C and −1.29 for O. A line's dipole needn't follow from the mean Born charges, since their principal values run from 0.27 to 1.00 for H, from 2.76 to 4.11 for In, from 0.29 to 3.18 for C and from −2.58 to −0.58 for O.", "The polar mode at 99 cm⁻¹ is so soft that a small error in the forces would move it far.", "The lowest vibration at Γ, at 34 cm⁻¹, is too near zero to tell whether the crystal would distort."]}, "run_times": {"this_property": ["r²SCAN+rVV10 finite-difference Γ-point phonons with their ground state (72 atoms, 18 k-points): 12 min on 16 vCPUs (Intel Xeon).", "r²SCAN DFPT permittivity and Born charges with their ground state (72 atoms, 18 k-points, further k-points of its own for the field's response): 48 s on 16 vCPUs (Intel Xeon).", "Together these used 3.4 vCPU-hours."]}}